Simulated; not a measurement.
{"subject": "InGaZnO₄ with Pb on 25% of the In sites (3.1×10²¹ cm⁻³)", "series": ["Dopants on 25% of the In sites of InGaZnO₄ (3.1×10²¹ cm⁻³)", "Pb on In in InGaZnO₄"], "host": {"name": "InGaZnO₄", "space_group": "R3m", "conventional_vectors_ang": {"a": [-1.655, 2.867, 0.0], "b": [3.311, 0.0, 0.0], "c": [0.0, 0.0, -25.765]}, "about": "Its lattice was relaxed beforehand in our DFT code, with r²SCAN. It's a crystal with its Ga and Zn in separate layers. Real IGZO has those mixed, and in transistors is mostly amorphous.", "conduction_edge_at": "Γ", "valence_edge_at": "0.33 of the way from Γ to Z"}, "cell": {"about": "One neutral dopant in a periodic cell with the undoped lattice, so the dopants form an ordered array, all of them substitutional, with no pairs, clusters or compensating defects. It doesn't show whether so much can be dissolved, or how much of it would be active in a real sample. In particular, one neutral dopant can't form a negative DX centre by taking another's electron.", "formula": "Zn4In3Ga4O16Pb", "nearest_dopants_apart_ang": 6.6, "vectors_ang": [[-3.311, 5.734, 0.0], [6.621, 0.0, 0.0], [0.0, -3.823, -8.588]]}, "structure": {"method": "r²SCAN in VASP 6.6.1 (our patched build), on a k-mesh of 4×4×4, shifted off Γ, with our own optimiser. PBEsol first relaxed 6 starts with no symmetry in a cell of 63 atoms: the dopant on its site, with its neighbours moved out or in, with a bond broken in either of two ways, and shaken. r²SCAN then relaxed the lowest few there, each with the symmetry that it nearly had, and the best once more with no symmetry and a bond stretched. The lowest, and up to three others that might be lower at this concentration, were then relaxed in this cell. A form with less symmetry is taken only if it's lower by about 0.03 eV. In r²SCAN, a dopant whose valence differs from the replaced atom's began with a moment, and unless one is given lost it, or was lower without it. A hybrid's own relaxation, which wasn't run, might trap a carrier that this leaves free.", "site": "In site, beside 6 O", "point_group": "3m", "keeps_the_site's_symmetry": true, "dopant's_move_ang": 0.07, "bonds_ang": ["O 2.279", "O 2.279", "O 2.279", "O 2.311", "O 2.311", "O 2.311"], "the_replaced_atom's_bonds_ang": ["O 2.185", "O 2.185", "O 2.185", "O 2.191", "O 2.191", "O 2.191"], "atoms_near_the_dopant_ang": ["Pb 0.000 0.000 0.000", "O 0.000 -2.029 1.037", "O 1.757 1.015 1.037", "O -1.757 1.014 1.037", "O 1.727 -0.997 -1.169", "O -1.727 -0.997 -1.169", "O 0.000 1.994 -1.169", "O 0.000 0.000 -3.051"]}, "lattice_strain": {"method": "r²SCAN in VASP 6.6.1 (our patched build): the doped cell's stress, less the undoped cell's and corrected for the plane waves' cutoff and the forces left on its atoms, over the host's stiffness. This is the strain that would free the cell, to first order, averaged over the dopant's orientations. It includes the free carriers' own effect. The bands below are at the undoped lattice, and the gap's further change is the undoped host's under this strain, in r²SCAN.", "known_error": "Against measured lattices, for 17 dopants in Si, Ge, diamond, GaAs, GaSb and two oxides, the median error in the strain over the dopants' density was 0.25 Å³, or 9%, with every sign right, which passed our check. In those oxides, Nb's in SrTiO₃ was 1% too large, and Sn's in In₂O₃ 37% too small. It has no layered host.", "mean_linear_strain_percent": 0.748, "by_axis_percent": {"across c": 0.949, "along c": 0.345}, "linear_strain_over_the_dopants'_density_ang3": 2.44, "gap's_further_change_eV": -0.076}, "bands": {"method": "Each method is a self-consistent run in VASP 6.6.1 (our patched build) on the structure above, with a Gaussian smearing of 0.08 eV and no spin–orbit coupling. Our own script unfolds its orbitals by projecting them on the host's Bloch states. A doped cell's band edge is where most of the weight of the host's edge state has gone, so the dopant's own states may lie in the gap beyond it. Where the dopant splits degenerate states, an edge or valley is the mean of those that fold onto one k-point of the cell. Changes are from the same cell with no dopant, and an edge's own shift is against the mean potential at the cores of the host's atoms beyond the dopant's neighbours. A share on an atom is that of the weight within all the atoms' spheres. Carriers count as free where over half of their orbital (or 35%, if that gives a whole number of them) lies on the host's few states nearest the edge, or nearly all on its nearest dozen, and the edge itself holds some. Two filled orbitals that share one such state evenly count as one. The plane waves reach 430 eV, with the PAW files Ga_d_GW, In_d_GW, O_GW, Pb_d_GW and Zn_GW. HSE06 takes Pb_d for the dopant. Levels are from the doped cell's valence edge, and their ranges are over the k-points that were run. The dopant's own are the states with over a quarter of their weight on it, within the energies that were looked at. For these levels, an edge that isn't well defined is taken as the undoped cell's, aligned by the potential at the cores, or, in a cell with no free carriers or partly filled band, as its lowest empty level, if that is higher.", "known_error": "Which of a dopant's carriers are bound, and its own levels, weren't checked against measurements, and one dopant in a cell can't be a mixture of charge states. Mo on 6.25% of In₂O₃'s In sites has no free electrons here in HSE06, though measured Mo-doped films have 2 to 5×10²⁰ cm⁻³. In our tests on F in ZnO and Al in Si, a cutoff of 620 eV with finer grids moved the meta-GGAs' change of gap, Fermi level and mass by at most 1%. For Al in 54 atoms of Si, a finer k-mesh moved HSE06's by 3%, 1% and under 1%. The array's shape matters. For 147 dopants in two shapes of cell, scaled to one concentration, r²SCAN's change of gap differed by a median of 0.012 eV (28% of it), and for one in ten by over 0.04 eV, or more than its own size. ", "HSE06, a screened hybrid": {"k_mesh": "3×3×3, through Γ", "spin": "It was started with a moment, and the array's moments are all parallel. An edge's level is the two spins' mean.", "outcome": "The dopant mixes so strongly with the host's conduction band that its electrons are neither clearly free nor clearly bound, so they are given no number, Fermi level or mass.", "moment_bohr_magnetons": {"in_the_dopant's_sphere": 0.27, "in_its_neighbours'": 0.59}, "undoped_gap_eV": 2.996, "conduction_edge": {"note": "It isn't well defined, since the dopant spreads its weight over levels that lie well apart.", "split_in_the_majority_spin_between": [{"shift_eV": -1.711, "weight_percent": 54}, {"shift_eV": 1.083, "weight_percent": 44}]}, "valence_edge": {"shift_eV": -0.013, "weight_kept_percent": 98, "on_the_dopant_percent": 0.2, "minority_spin_over_majority_eV": 0.027}, "gap_between_the_cell's_filled_and_empty_bands_at_the_k_points_run_eV": -0.314, "impurity_bands_in_the_gap": [{"spin": "majority", "range_at_its_few_k_points_eV": [1.3, 2.47], "on_the_dopant_percent": 34, "on_its_neighbours_percent": 55, "can_hold_electrons": 1}], "energies_looked_at_eV": [-1.1, 6.5], "notes": ["The cell's own gap is negative, as its filled and empty bands overlap.", "Its k-mesh is too coarse to give a wide band's mean level or filling, and may part one such band into several entries."]}, "r²SCAN, a meta-GGA": {"k_mesh": "6×6×6, shifted off Γ", "spin": "It was started with a moment, and lost it.", "outcome": "The dopant mixes so strongly with the host's conduction band that its electrons are neither clearly free nor clearly bound, so they are given no number, Fermi level or mass.", "undoped_gap_eV": 1.748, "conduction_edge": {"note": "It isn't well defined, since the dopant spreads its weight over levels that lie well apart.", "split_between": [{"shift_eV": -0.936, "weight_percent": 69}, {"shift_eV": 1.229, "weight_percent": 29}]}, "valence_edge": {"shift_eV": 0.001, "weight_kept_percent": 99, "on_the_dopant_percent": 0.1}, "dopant's_own_levels": [{"shell": "s", "lies": "in the conduction band", "mean_eV": 1.86, "range_eV": [1.13, 2.14], "filled_percent": 47, "on_the_dopant_percent": 35}], "energies_looked_at_eV": [-1.2, 5.2], "notes": ["It may also have a state with a moment, as another method does. Their energies weren't compared."]}, "TASK, a meta-GGA made for band gaps": {"k_mesh": "6×6×6, shifted off Γ", "spin": "It was started with a moment, and the array's moments are all parallel. An edge's level is the two spins' mean.", "outcome": "The dopant mixes so strongly with the host's conduction band that its electrons are neither clearly free nor clearly bound, so they are given no number, Fermi level or mass.", "moment_bohr_magnetons": {"cell": 0.62, "in_the_dopant's_sphere": 0.22, "in_its_neighbours'": 0.42}, "undoped_gap_eV": 2.669, "conduction_edge": {"note": "It isn't well defined, since the dopant spreads its weight over levels that lie well apart.", "split_in_the_majority_spin_between": [{"shift_eV": -1.639, "weight_percent": 49}, {"shift_eV": 0.926, "weight_percent": 48}]}, "valence_edge": {"shift_eV": -0.006, "weight_kept_percent": 99, "on_the_dopant_percent": 0.1, "minority_spin_over_majority_eV": 0.009}, "impurity_bands_in_the_gap": [{"spin": "majority", "mean_eV": 1.78, "range_eV": [1.04, 2.03], "filled_percent": 81, "on_the_dopant_percent": 37, "on_its_neighbours_percent": 54, "can_hold_electrons": 1}, {"spin": "minority", "mean_eV": 2.2, "range_eV": [1.37, 2.49], "filled_percent": 19, "on_the_dopant_percent": 38, "on_its_neighbours_percent": 53, "can_hold_electrons": 1}], "dopant's_own_levels": [{"shell": "s", "lies": "in the gap", "spin": "majority", "mean_eV": 1.79, "range_eV": [1.06, 2.03], "filled_percent": 80, "on_the_dopant_percent": 37}, {"shell": "s", "lies": "in the gap", "spin": "minority", "mean_eV": 2.21, "range_eV": [1.4, 2.49], "filled_percent": 18, "on_the_dopant_percent": 38}], "energies_looked_at_eV": [-1.2, 6.2]}, "LAK, a meta-GGA made for gaps and bonding": {"k_mesh": "6×6×6, shifted off Γ", "spin": "It was started with a moment, and the array's moments are all parallel. An edge's level is the two spins' mean.", "outcome": "The dopant mixes so strongly with the host's conduction band that its electrons are neither clearly free nor clearly bound, so they are given no number, Fermi level or mass.", "moment_bohr_magnetons": {"cell": 0.64, "in_the_dopant's_sphere": 0.23, "in_its_neighbours'": 0.43}, "undoped_gap_eV": 1.981, "conduction_edge": {"note": "It isn't well defined, since the dopant spreads its weight over levels that lie well apart.", "split_in_the_majority_spin_between": [{"shift_eV": -1.218, "weight_percent": 60}, {"shift_eV": 1.099, "weight_percent": 38}]}, "valence_edge": {"shift_eV": -0.002, "weight_kept_percent": 99, "on_the_dopant_percent": 0.1, "minority_spin_over_majority_eV": 0.009}, "impurity_bands_in_the_gap": [{"spin": "majority", "mean_eV": 1.66, "range_eV": [0.77, 1.94], "filled_percent": 82, "on_the_dopant_percent": 36, "on_its_neighbours_percent": 53, "can_hold_electrons": 1}], "dopant's_own_levels": [{"shell": "s", "lies": "in the gap", "spin": "majority", "mean_eV": 1.67, "range_eV": [0.81, 1.94], "filled_percent": 81, "on_the_dopant_percent": 36}, {"shell": "s", "lies": "in the conduction band", "spin": "minority", "mean_eV": 2.21, "range_eV": [1.43, 2.51], "filled_percent": 15, "on_the_dopant_percent": 36}], "energies_looked_at_eV": [-1.1, 5.5]}}, "run_times": ["PBEsol relaxation of a doped cell in VASP, 6 runs (63 atoms): 227 to 464 s each on 8 vCPUs (AMD EPYC, Intel Xeon).", "r²SCAN relaxation of a doped cell in VASP, 2 runs (63 atoms): 3,783 to 5,437 s each on 32 vCPUs (AMD EPYC, Intel Xeon).", "r²SCAN relaxation of a doped cell in VASP, 2 runs (28 atoms): 269 to 1,042 s each on 16 vCPUs (Intel Xeon).", "r²SCAN bands of the doped cell in VASP, 2 runs (28 atoms): 887 to 1,418 s each on 16 vCPUs (AMD EPYC, Intel Xeon).", "r²SCAN stress of the doped cell in VASP (28 atoms): 1,618 s on 16 vCPUs (Intel Xeon).", "r²SCAN stress of the undoped cell in VASP (28 atoms): 1,023 s on 16 vCPUs (AMD EPYC).", "r²SCAN bands of the undoped cell in VASP (28 atoms): 681 s on 16 vCPUs (AMD EPYC).", "r²SCAN bands of the undoped cell with carriers in a uniform background in VASP (28 atoms): 618 s on 16 vCPUs (AMD EPYC).", "TASK bands of the doped cell in VASP (28 atoms): 1,255 s on 16 vCPUs (Intel Xeon).", "TASK bands of the undoped cell in VASP (28 atoms): 800 s on 16 vCPUs (Intel Xeon).", "TASK bands of the undoped cell with carriers in a uniform background in VASP (28 atoms): 610 s on 16 vCPUs (AMD EPYC).", "LAK bands of the doped cell in VASP (28 atoms): 849 s on 16 vCPUs (Intel Xeon).", "LAK bands of the undoped cell in VASP (28 atoms): 643 s on 16 vCPUs (AMD EPYC).", "LAK bands of the undoped cell with carriers in a uniform background in VASP (28 atoms): 654 s on 16 vCPUs (AMD EPYC).", "HSE06 bands of the doped cell in VASP (28 atoms): 4,304 s on 32 vCPUs (Intel Xeon).", "HSE06 bands of the undoped cell in VASP (28 atoms): 2,366 s on 32 vCPUs (AMD EPYC).", "HSE06 bands of the undoped cell with carriers in a uniform background in VASP (28 atoms): 2,464 s on 32 vCPUs (AMD EPYC)."]}